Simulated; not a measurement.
{"formula": "SrCu(TeO3)2", "space_group": "C2/c", "property": "magnetic ground state among collinear orders", "method": {"name": "r²SCAN+U (U = 3 eV on Cu)", "program": "dft", "known_error": "It can choose the wrong order, or give one to a crystal that really has none, and on three antiferromagnets of divalent Cu in our tests, r²SCAN with a U made the strongest coupling 1.3 to 1.9 times the measured one. Its competing phases and elements may have used any of our builds. Put on one zero, their energies agreed within 0.13 meV per atom in nine of ten, but about one magnetic run in fifty ended in another state."}, "notes": ["The moments are spins alone, and a site's is that within a sphere whose radius is about 0.4 of its atom's shortest bond.", "A label such as O1 counts that element's sites, in the structure's order.", "The values with spin–orbit coupling rest on a further run, with no atom moved and the spins started along c. All the others leave it out.", "In our tests on ten oxides and oxychlorides of divalent Cu, the gap in r²SCAN with a U missed measured ones by 0.4 eV on average, and was from 1.0 too narrow to 0.4 too wide."], "caution": "Some of these results are doubtful; see the notes after them.", "structure": {"cell": {"a": 8.222, "b": 5.342, "c": 15.091, "beta": 89.93}, "sites": [["Sr", "4e", 0, 0.0616, 0.25], ["Cu", "4a", 0, 0, 0], ["Te", "8f", 0.1545, 0.5027, 0.0895], ["O", "8f", 0.0465, 0.1899, 0.6061], ["O", "8f", 0.0314, 0.2924, 0.4228], ["O", "8f", 0.1992, 0.4287, 0.2056]], "relaxed_in": "r²SCAN+U (U = 3 eV on Cu)", "starting_structure": "a calculated one from the Open Quantum Materials Database"}, "values": {"magnetic_order": "antiferromagnetic", "kind_of_order_is_decided_in_this_method": true, "net_moment_μB_per_formula_unit": 0.0, "site_moments_μB": {"Cu": [0.68, -0.68], "O1": [0.07, -0.07], "O2": [0.07, -0.07]}, "with_spin_orbit": {"sizes_of_spin_moments_μB": {"Cu": 0.67}}, "without_it_on_the_same_k_points": {"sizes_of_spin_moments_μB": {"Cu": 0.68}}, "list_of_orders": [{"order": "spins opposed in half of the Cu–Cu pairs at 4.90 Å and half at 7.55 Å", "energy_meV_per_magnetic_atom": -3.2}, {"order": "the ground state's order (spins opposed in half of the Cu–Cu pairs at 4.90 Å and all at 7.55 Å)", "energy_meV_per_magnetic_atom": -3.2}, {"order": "spins opposed in half of the Cu–Cu pairs at 4.90 Å and none at 7.55 Å", "energy_meV_per_magnetic_atom": -3.1}, {"order": "spins opposed in all of the Cu–Cu pairs at 4.90 Å and all at 7.55 Å", "energy_meV_per_magnetic_atom": -0.3}, {"order": "parallel spins", "energy_meV_per_magnetic_atom": 0}]}, "ground_state": {"method": "r²SCAN+U", "program": "dft", "energy_above_hull_meV_per_atom": 50}, "notes_on_the_results": {"notes": ["By their coarse meshes of k-points, the list's energies can be several meV off.", "The crystal lies 50 meV per atom above another structure of this formula, in space group P4_132.", "Spins are opposed in half of the Cu–Cu pairs at 4.90 Å and in all at 5.34 Å. The spins form alternating (112) layers, 3.9 Å apart.", "No state is clearly lower than this one, of those found from 11 collinear starts. The list's distances and energies, per Cu, are from rougher runs with fewer k-points, on the structure relaxed from parallel spins. With the full k-points, and relaxed only where that promised a gain, this state lies 3.2 meV per Cu below parallel spins. Relaxing this order promised next to no gain, so its structure is the one to which the parallel start relaxed. The list leaves out further states, from −0.3 up.", "The electrons with a U may settle in several states, and this is the lowest that a search found in this cell."]}}